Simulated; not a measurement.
{"formula": "BaSrHgSb2", "space_group": "Cmc2_1", "property": "band gap", "method": {"name": "HSE06, without phonons or spin–orbit coupling, but for the values that name the coupling", "program": "dft", "known_error": "In our tests on 27 semiconductors to which it gave under 1 eV, HSE06 missed the measured gap by 0.2 eV on average."}, "notes": ["The change that spin–orbit coupling makes to the gap is from HSE06 made self-consistent with it.", "In our tests on 16 gaps under 4 eV, HSE06 with the coupling was 0.2 eV narrower than measured on average, and it can be 1 eV narrower in an ionic crystal.", "The remaining notes are on the crystal's structure and ground state.", "The ground state's two gaps alone don't show whether spin–orbit coupling has inverted the bands."], "caution": "Some of these results are doubtful; see the notes after them.", "structure": {"cell": {"a": 4.825, "b": 18.552, "c": 7.754}, "sites": [["Ba", "4a", 0, 0.2022, 0], ["Sr", "4a", 0, 0.0205, 0.3135], ["Hg", "4a", 0, 0.4066, 0.1539], ["Sb", "4a", 0, 0.1668, 0.5479], ["Sb", "4a", 0, 0.436, 0.5331]], "relaxed_in": "r²SCAN+rVV10", "starting_structure": "a calculated one, made by putting other elements into a structure from the Materials Project or the Crystallography Open Database and relaxing it with the learned potential PET-OMat"}, "values": {"band_gap_eV": 0.6, "gap_type": "direct", "valence_top_at": "Γ", "conduction_bottom_at": "Γ", "least_direct_gap_eV": 0.6, "band_gap_with_spin_orbit_eV": 0.41, "least_direct_gap_with_spin_orbit_eV": 0.41}, "ground_state": {"method": "r²SCAN+rVV10", "program": "dft", "energy_above_hull_meV_per_atom": 0, "band_gap_eV": 0.36, "band_gap_with_spin_orbit_eV": 0.23, "magnetic_order": "none"}, "notes_on_the_results": {"notes": ["In so narrow a gap the coupling may have inverted the bands, which this calculation doesn't check."]}, "run_times": {"this_property": ["HSE06 single point with band energies, 2 runs (10 atoms): 29 s (36 k-points, bands at 2 k-points) and 41 s (48 k-points, bands at 1 k-point) on 16 vCPUs (Intel Xeon).", "HSE06+SOC single point with band energies, 2 runs (10 atoms, 36 k-points): 3.8 min (bands at 1 k-point) and 5.5 min (bands at 5 k-points) on 32 vCPUs (Intel Xeon).", "Together these used 5.3 vCPU-hours."]}}